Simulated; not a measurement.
{"formula": "Sc8CoAg2", "space_group": "C2/m", "property": "magnetocrystalline anisotropy and orbital moments", "method": {"name": "r²SCAN with spin–orbit coupling, in the projected form, by second variation, summed by tetrahedra", "program": "dft", "known_error": "On 20 ferromagnetic metals in our tests, given their measured structures and orders, it had the measured easy direction for 16 and the anisotropy constant within a factor of two for 10, but another order can reverse its sign. r²SCAN has no unique form for spins that can tilt. On 60 random magnets with small cells, in the DFT code but with smearing, older PAW data and coarser k-meshes, the spin–orbit part in its multicollinear form, which we trust less, differed from the projected form's by a median of 21%, and had the other sign for 6. In the projected form, second variation came within 10% of self-consistent runs for 56 of the 58 of those that had both."}, "notes": ["The anisotropy is for 0 K, and includes the dipolar energy. We haven't tested the orbital moments against measurements.", "An element's sites are numbered as they come in the structure.", "The remaining notes are on the crystal's structure and ground state.", "r²SCAN puts the magnetic metals Cr, Fe and Co too low in energy beside many of their compounds, so one that has been made can seem unstable, most of all where that element is among its competing phases.", "r²SCAN can give a metal moments that are too large, or that the real one lacks, and can choose the wrong order."], "caution": "The crystal's structure or ground state is in some doubt; see the notes after the results.", "structure": {"cell": {"a": 15.973, "b": 4.872, "c": 6.363, "beta": 109.09}, "sites": [["Sc", "4i", 0.0934, 0, 0.4301], ["Sc", "4i", 0.1585, 0, 0.9606], ["Sc", "4i", 0.3037, 0, 0.7091], ["Sc", "4i", 0.4748, 0, 0.2078], ["Co", "2a", 0, 0, 0], ["Ag", "4i", 0.3174, 0, 0.2961]], "relaxed_in": "r²SCAN", "starting_structure": "a calculated one from the Alexandria database"}, "values": {"anisotropy_constant_MJ_per_m3": 0.025, "anisotropy_energy_meV_per_magnetic_atom": 0.036, "easy_axis": "[0.08 0 1]", "hard_axis": "[301]", "direction_is_clear_of_the_k_point_error": true, "orbital_moments_μB": {"spins along [0.08 0 1]": {"Sc1": -0.004, "Sc2": -0.003, "Sc4": -0.003, "Co": 0.047}, "spins along b": {"Sc1": 0.0, "Sc2": -0.003, "Sc4": 0.002, "Co": 0.045}}}, "ground_state": {"method": "r²SCAN", "program": "dft", "energy_above_hull_meV_per_atom": 17, "magnetic_order": "ferromagnetic", "kind_of_order_is_decided_in_this_method": false}, "notes_on_the_results": {"notes": ["Spin–orbit coupling is added to the collinear state by second variation. In r²SCAN the spin moments within atomic spheres are Sc1 0.03, Sc2 −0.09, Co 1.26 μB.", "The easiest direction is [0.08 0 1]. Spins along b cost 0.0360 meV per magnetic atom more, and along [301], the hardest, 0.0460. The barrier between the first two is K = 0.0246 MJ/m³, to within about 0.0027 from the k-points and how they are summed.", "In meV per magnetic atom, the energy along b less that along [0.08 0 1] is made of +0.0288 from spin–orbit coupling in second variation with smearing, +0.0079 from removing the smearing and −0.0007 from the dipolar fields between the atoms (without a sample's shape). Half the change in each element's spin–orbit energy is Sc +0.0015, Co +0.0173, Ag +0.0103. That splits what two elements cause together equally between them, and would add up to the first part if second order were exact.", "Orbital moments are means over a site's atoms, projected on orthogonalised (Löwdin) atomic orbitals, in second variation, and positive where parallel to the atom's spin.", "The dipolar part is summed over the spin density of the run without spin–orbit coupling. It leaves out each atom's field on itself, taking an atom to be all the points that lie nearest to it. With touching spheres as the atoms, it would be −0.0016 meV per magnetic atom, in place of −0.0007.", "In its projected form, r²SCAN sees the spin density only along the direction that is being tested, so a tilt of the spins away from that direction has no exchange field.", "The finest k-mesh has 1,944 points. The directions' energies are summed on it by tetrahedra, which have no smearing but converge more slowly with the k-mesh. The density, the spin and orbital moments and the elements' shares have a Gaussian smearing of 0.1 eV. The PAW data and the cutoff, of 561 eV, are the defaults of the DFT code.", "The remaining notes are on the crystal's structure and ground state.", "The magnetic order is undecided, since the lowest states are too close to rank with confidence."]}, "run_times": {"this_property": ["r²SCAN single point (11 atoms, 243 k-points, spin-polarised): 32 s on 8 vCPUs (Intel Xeon).", "NumPy and SciPy, dipolar sum over the spin density: 4 s on 8 vCPUs (Intel Xeon).", "r²SCAN single point with force-theorem magnetic anisotropy, continued from the converged state (11 atoms, 243 k-points, 1,944-point k-mesh for the non-self-consistent bands, spin-polarised): 3.9 min on 8 vCPUs (Intel Xeon).", "Together these used 36 vCPU-minutes."]}}